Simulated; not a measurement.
{"step": "Pt(cod)* → Pt* + cod*", "abbreviations": {"cod": "1,5-cyclooctadiene, C8H12"}, "face": "PtSi(011)", "about": "Part of a network of reactions for the thermal atomic layer deposition of PtSi on itself. The slab was cut from the crystal at rev-vdW-DF2's lattice (a = 5.657, b = 3.626, c = 5.967 Å), and is 8.2 Å thick, with its lowest 50% of atoms held and Si outermost. In rev-vdW-DF2 it had the lowest surface energy of 37 endings of 9 low-index faces that aren't polar, each in its smallest cell, at chemical potentials midway between those of the film's equilibria with its two neighbouring solids. In rev-vdW-DF2's tests of this slab with Cl, CO and an adatom, a finer k-mesh than the energies' moved an energy of adsorption by up to 0.02 eV (1.4%), and more held layers by 0.11 eV (9.7%), where the percentages are of those energies' mean size.", "method": "Plane-wave PAW DFT in our DFT code. rev-vdW-DF2 made the structures and vibrations, from starts that learned potentials proposed, and r²SCAN+rVV10, optB88-vdW and RPBE are single points on those structures. optB88-vdW is close kin to rev-vdW-DF2, so their agreement shows little, and RPBE has no dispersion, so it binds large fragments too weakly. A star marks what is adsorbed. Each fragment is alone in its cell on a clean face, where a film that grows is crowded and rough. Energies are electronic, with no zero-point energy unless they say so. The slab is Pt48Si48, with its lowest 48 atoms held, in a cell of 1.58 nm² by 25 Å, with a dipole correction. Its k-mesh is 2×2 shifted for structures and 2×2 shifted for energies, which are extrapolated from a Gaussian smearing of 0.2 eV. Each energy had a search for lower electronic states. rev-vdW-DF2's also tested for a magnet, and the other methods have spin only where it found one. Wavenumbers are with the slab held still, so by the reduced mass the stretch of a bond to one of its atoms is too low, by up to about half where that atom is much the lighter. Reactants and products are each at their lowest found, and apart, from runs that aren't among those timed here. Atoms count as bonded within 1.22 times the sum of their covalent radii plus 0.1 Å, and hollows of different stacking aren't told apart.", "search": "The learned potential PET-MAD began 32 scans, and refined the lowest, which it also tried at 24 other places. Another learned potential climbed from 32 copies of the lowest tops. DFT tried 2 of the lowest paths, and a lower one may exist. Moves between sites and conformers are taken to be faster than the step. One calculator jumped between all these structures, which is the likely cause of any warning on its trajectory's energy.", "known_errors": ["Against 15 barriers of small molecules on Ru, Rh, Ir and NiAl, derived from measurements (three are those of functionals that match molecular beams, one of them RPBE), the mean absolute error was 0.41 eV (46% of the mean size) in rev-vdW-DF2, 0.50 (55%) in r²SCAN+rVV10, 0.35 (39%) in optB88-vdW and 0.16 (18%) in RPBE. On average rev-vdW-DF2 put the 7 from the gas 0.56 eV (77%) too low, the 5 splittings on the surface 0.29 eV (31%) too low and the 3 recombinations 0.28 eV (22%) too high. In rev-vdW-DF2, 29 differences between them of over 0.2 eV (0.87 on average) were 58% off, and 86% had the right sign. So rev-vdW-DF2 missed our pass mark (0.2 eV and 25%, with differences under 50% off and 85% right in sign). RPBE met it. Trends between faces are barely tested. No measured case had a halogen, a precursor or a large ligand, or was on Mo or a silicide.", "In all 26 whole reactions that were checked against tabulated enthalpies (of metal halides, carbonyls and RuO₄), all four methods put the way from the gaseous precursor to the film too far uphill, by a mean 1.6 to 1.9 eV a molecule (47% to 57% of the mean size). Their spread doesn't show this error, and how it's shared among the steps is unknown.", "A random 162 steps were searched again on PET-MAD alone, about three times as hard and from another seed. In rev-vdW-DF2 its top was over 0.1 eV lower (about 14% of a typical barrier) in 24, and that much higher in 11. Only 10 of the lower ones were converged saddles that lead to the products, and those were at most 0.5 eV lower.", "As a test of the program alone, VASP made r²SCAN+rVV10 single points on the same structures for 1099 steps of smaller fragments without spin. Its barriers differed from our DFT code's by a mean 0.004 eV (0.6% of their mean size), and by at most 0.03."], "outcome": "The top is a saddle that was converged on DFT's forces, with a negative curvature along its mode. DFT relaxations from its two sides gave the structures before and after it. Those could stop at 0.05 eV/Å, so either may be a shelf and no true minimum.", "top_above_the_reactants_eV": {"rev-vdW-DF2": 1.73, "r²SCAN+rVV10": 1.72, "optB88-vdW": 1.74, "RPBE": 2.33, "range": "0.61 eV, 32% of their mean size (0.02 eV without RPBE)"}, "reaction_energy_eV": {"rev-vdW-DF2": 0.53, "r²SCAN+rVV10": 0.57, "optB88-vdW": 0.43, "RPBE": 0.49, "range": "0.14 eV, 28% of their mean size (0.14 eV without RPBE)", "signs": "agree"}, "rates": {"about": "By transition-state theory, at kT/h over the highest in free energy of the top and the two sides, with no tunnelling, diffusion or count of equivalent paths. Where two fragments meet, a constant is per site, and is to be multiplied by both coverages. The adsorbate's atoms vibrate harmonically on a rigid slab, with imaginary modes and those under 50 cm⁻¹ raised to that, which understates the entropy of what is loosely bound.", "°C": [200, 300, 400], "forward": {"rev-vdW-DF2_zero_point_change_to_the_top_eV": -0.12, "rev-vdW-DF2_prefactor_over_the_top_at_300_°C_per_s": "2.0e+12", "log10_rate_constant_per_s": {"rev-vdW-DF2": [-5.0, -1.9, 0.2], "r²SCAN+rVV10": [-4.9, -1.8, 0.3], "optB88-vdW": [-5.0, -2.0, 0.2], "RPBE": [-11.4, -7.2, -4.3], "range": [6.5, 5.4, 4.6], "range_without_RPBE": [0.1, 0.2, 0.1]}}, "backward": {"rev-vdW-DF2_zero_point_change_to_the_top_eV": -0.09, "rev-vdW-DF2_prefactor_over_the_top_at_300_°C_per_s": "2.1e+12", "log10_rate_constant_per_s": {"rev-vdW-DF2": [0.5, 2.6, 4.0], "r²SCAN+rVV10": [1.0, 3.0, 4.4], "optB88-vdW": [-0.7, 1.6, 3.2], "RPBE": [-6.3, -3.0, -0.7], "range": [7.3, 6.0, 5.1], "range_without_RPBE": [1.7, 1.4, 1.2]}}}, "in_rev-vdW-DF2": {"apart": {"Pt(cod)*": "Pt to 2 Pt and 2 Si", "Pt*": "Pt to 4 Pt and 2 Si", "cod*": "C to 1 Si (×2)"}, "along_the_path": {"before": {"eV_against_the_top_on_the_structures_mesh": -1.57, "parting_Pt1–C12_Å": 2.12, "bonded": "Pt to 2 Pt and 2 Si; C to 1 Si (×2)"}, "top": {"eV_against_the_top_on_the_structures_mesh": 0.0, "parting_Pt1–C12_Å": 2.61, "bonded": "Pt to 4 Pt and 2 Si; C to 1 Si (×2)"}, "after": {"eV_against_the_top_on_the_structures_mesh": -0.27, "parting_Pt1–C12_Å": 2.99, "bonded": "Pt to 4 Pt and 2 Si; C to 1 Si (×2); C to 1 Pt"}}, "at_the_top": {"bonds_to_the_slab_Å": {"Pt1–Si(s)": [2.27, 2.42], "Pt1–Pt(s)": [2.75, 2.82, 2.94, 3.04], "C2–Si(s)": [2.13], "C14–Si(s)": [1.92]}, "own_bonds_Å": {"C2–C4": 1.4, "C4–C6": 1.49, "C6–C9": 1.55, "C9–C12": 1.52, "C12–C14": 1.53, "C14–C16": 1.54, "C2–C19": 1.52, "C16–C19": 1.54}, "bader_charge_e": -1.47, "bader_charges_e": {"Pt1": -0.75, "C2": -0.34, "C4": -0.04, "C6": 0.05, "C9": 0.02, "C12": -0.13, "C14": -0.6, "C16": 0.05, "C19": 0.03}, "work_function_eV": {"clean": 5.07, "with_it": 4.01}, "d_band_centre_of_the_bonded_atoms_when_clean_eV": -3.4, "largest_move_of_a_slab_atom_Å": 0.3, "wavenumbers_cm-1": "42 59 81 93 102 112 141 169 177 225 245 251 310 321 394 484 574 614 658 701 725 760 788 813 834 905 929 950 964 994 1026 1066 1094 1113 1153 1169 1192 1199 1234 1237 1270 1313 1321 1336 1347 1358 1403 1419 1426 1454 1472 2533 2843 2853 2897 2922 2932 2933 2938 2957 2980 2988 3032", "structure_Å": "Pt1 0.00 0.00 0.51; C2 3.66 -2.24 1.98; H3 4.03 -3.26 1.81; C4 2.37 -2.19 2.52; H5 1.71 -3.04 2.32; C6 1.85 -1.12 3.42; H7 0.98 -1.51 3.95; H8 2.62 -0.92 4.18; C9 1.42 0.23 2.80; H10 1.37 0.98 3.62; H11 0.32 0.12 2.53; C12 2.18 0.87 1.65; H13 1.71 1.83 1.40; C14 3.69 1.11 1.77; H15 3.80 2.12 2.20; C16 4.53 0.19 2.68; H17 4.13 0.28 3.70; H18 5.54 0.66 2.74; C19 4.79 -1.29 2.35; H20 5.55 -1.35 1.55; H21 5.27 -1.73 3.25; Si(s) -0.06 -0.26 -1.90; Pt(s) 0.83 -2.44 -1.10; Pt(s) 0.15 2.17 -1.28; Pt(s) 2.35 0.01 -0.92; Pt(s) -2.05 -1.49 -0.97; Si(s) -2.03 0.94 0.14; Si(s) 3.14 -2.13 -0.09; Si(s) 4.29 1.23 -0.05"}}, "doubts": ["Some of these results are doubtful; see the notes after them."], "notes_on_the_results": {"doubts": ["On a rigid slab the saddle has no imaginary mode, so its lowest one is left out of the rates."]}, "run_times": ["a search for a fragment's poses with the learned potential PET-MAD (117 atoms): 793 s on 16 vCPUs (Intel Xeon).", "a search for a step's saddles with the learned potential PET-MAD (117 atoms): 2,470 s on 16 vCPUs (AMD EPYC).", "rev-vdW-DF2 search for a saddle and its ends in our DFT code, with the learned potential PET-MAD choosing the steps (117 atoms): 1,303 s on 16 vCPUs (AMD EPYC).", "rev-vdW-DF2 relaxation of a slab in our DFT code (96 atoms): 43 s on 16 vCPUs (AMD EPYC).", "rev-vdW-DF2 single point on a slab in our DFT code, with a search for lower electronic states, 3 runs (96 to 117 atoms): 25 to 606 s each on 16 vCPUs (AMD EPYC).", "r²SCAN+rVV10 single point on a slab in our DFT code, with a search for lower electronic states, 2 runs (96 to 117 atoms): 137 to 250 s each on 16 vCPUs (AMD EPYC).", "optB88-vdW single point on a slab in our DFT code, with a search for lower electronic states, 2 runs (96 to 117 atoms): 42 to 46 s each on 16 vCPUs (AMD EPYC).", "RPBE single point on a slab in our DFT code, with a search for lower electronic states, 2 runs (96 to 117 atoms): 25 to 44 s each on 16 vCPUs (AMD EPYC, Intel Xeon).", "searches for saddles and their ends with a learned potential, and not DFT (117 atoms): 25 s on one shared H100.", "rev-vdW-DF2 force constants of an adsorbate by finite differences in our DFT code, 4 runs (117 atoms): 698 to 960 s each on 16 vCPUs (AMD EPYC, Intel Xeon)."]}